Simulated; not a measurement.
{"formula": "Zn0.375Mg0.625GeP2", "space_group": "I-42d", "property": "random alloy", "of": {"alloy": "Zn1-xMgxGeP2", "x": 0.625}, "method": {"name": "r²SCAN on a special quasirandom cell of 128 atoms, at 0 K and without the entropy of mixing; the gap is HSE06's without spin–orbit coupling, self-consistent on one k-point, plus what a dense mesh adds in the end members, and with degenerate band edges averaged", "program": "The DFT code, and icet 4.0 for the arrangement", "known_error": "In our tests on 14 alloys of tetrahedral semiconductors, the gap (with spin–orbit coupling, where that was calculated) was on average 0.2 eV narrower than the measured one (mostly at low temperature); outside the nitrides the bowing was on average 0.1 eV off, and usually too small; and six alloys' interaction parameters lay on average 0.03 eV from those fitted to phase diagrams, usually above."}, "notes": ["The distances are means over each shared site's 4 nearest atoms.", "The formation energy is relative to hcp Mg, hcp Zn, diamond Ge and black P (measured enthalpies usually start from red P or else from white P, which lies higher).", "Coordinates of k are in the reciprocal axes of the conventional cell."], "caution": "Some of these results are doubtful; see the notes after them.", "structure": {"cell": {"a": 5.63, "c": 10.723}, "sites": [[{"Zn": 0.375, "Mg": 0.625}, "4a", 0, 0, 0], ["Ge", "4b", 0, 0, 0.5], ["P", "8d", 0.2705, 0.25, 0.125]], "relaxed_in": "r²SCAN", "starting_structure": "one between the relaxed ZnGeP2 and MgGeP2, both begun in the structure of ZnGeP2, which is a measured one from the Crystallography Open Database"}, "values": {"band_gap_eV": 2.09, "band_gap_with_spin_orbit_eV": 2.08, "gap_type": null, "valence_top_at": "Γ", "conduction_bottom_at": "near k = (0.14, 0, 1)", "least_direct_gap_eV": 2.09, "gaps_to_the_conduction_edge_at_other_points_eV": {"zone-boundary point k = (0.5, 0.5, 0)": 2.26}, "bowing_at_this_x_eV": -0.02, "end_members_gaps_in_this_structure_eV": {"ZnGeP2": 1.89, "MgGeP2": 2.11}, "mixing_energy_meV_per_atom": 10.6, "interaction_parameter_eV_per_shared_site": 0.181, "formation_energy_eV_per_atom": -0.349, "density_g_per_cm3": 3.41, "volume_Å3_per_atom": 21.24, "volume_above_vegards_law_percent": 0.0, "mean_nearest_neighbour_distances_Å": {"Zn–P": 2.4, "Mg–P": 2.51}}, "ground_state": {"method": "r²SCAN", "program": "dft", "energy_above_hull_meV_per_atom": 13}, "notes_on_the_results": {"notes": ["The direct and indirect gaps are too close to tell which is the smaller.", "The bowing is of the gap from Γ to near k = (0.14, 0, 1), which is 1.89 eV in ZnGeP2 and 2.20 in MgGeP2.", "The structure is the supercell's average, in ZnGeP2's symmetry, and the atoms lie up to 0.14 Å from its sites. A learned potential took the relaxation's first steps, and DFT finished it."]}, "run_times": {"this_property": ["r²SCAN single point, 2 runs (8 atoms): 4 s (75 k-points, spin-polarised) and 7 s (245 k-points) on 4 vCPUs.", "r²SCAN relaxation (8 atoms, 75 k-points, 4 steps): 6 s on 4 vCPUs (AMD EPYC 9R45).", "r²SCAN single point with band energies, 2 runs (8 atoms, 75 k-points): 4 s (bands at 16 k-points) and 11 s (bands at 62 k-points) on 4 vCPUs (AMD EPYC).", "The learned potential PET-MAD, first guess at the structure, which DFT may not use (8 atoms): 10 s on 4 vCPUs (AMD EPYC).", "r²SCAN single point, 5 runs (8 atoms): from 5 s to 12 s (both of those: 128 k-points) on 4 vCPUs (AMD EPYC), summing to 35 s.", "r²SCAN relaxation, 2 runs (8 atoms, 5 steps): 5 s (32 k-points) and 6 s (75 k-points) on 4 vCPUs (AMD EPYC).", "r²SCAN relaxation (128 atoms, 2×2×2 k-mesh, 5 steps): 75 s on 16 vCPUs (AMD EPYC).", "r²SCAN single point with band energies, 4 runs (8 atoms): from 3 s (16 k-points, bands at 3 k-points) to 5 s (75 k-points, bands at 38 k-points) on 4 vCPUs (AMD EPYC), summing to 15 s.", "r²SCAN single point with band energies (128 atoms, 1 k-point, bands at 6 k-points): 45 s on 16 vCPUs (AMD EPYC).", "The learned potential PET-MAD, relaxations of the shaken end members, with the choice of their supercell (128 atoms): 58 s on 4 vCPUs (AMD EPYC).", "HSE06 single point with band energies, 4 runs (8 atoms, bands at 3 k-points): from 8 s (75 k-points) to 25 s (5×5×5 k-mesh) on 16 vCPUs, summing to 59 s.", "icet and the learned potential PET-MAD, search for a special quasirandom structure, and its relaxation to start DFT from (128 atoms): 66 s on 4 vCPUs (AMD EPYC).", "r²SCAN+SOC single point with band energies, 2 runs (8 atoms, 16 k-points, bands at 3 k-points): 5 s each on 4 vCPUs (AMD EPYC).", "HSE06 single point with unfolded bands (128 atoms, 1 k-point, bands at 3 k-points): 29 min on 32 vCPUs (Intel Xeon).", "Together these used 16 vCPU-hours.", "Its runs, timed or not, include those on its pure end members."]}}